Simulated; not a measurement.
{"step": "HMe-amd* → Me-amd* + H*", "abbreviations": {"HMe-amd": "N,N'-dimethylacetamidine, C4H10N2", "Me-amd": "N,N'-dimethylacetamidinate, C4H9N2"}, "face": "Ir(111)", "about": "Part of a network of reactions for the thermal atomic layer deposition of Ir on itself. The slab was cut from the crystal at rev-vdW-DF2's lattice (a = 3.859 Å), and is 11.1 Å thick, with its lowest 67% of atoms held. In rev-vdW-DF2's tests of this slab with Cl, CO and an adatom, a finer k-mesh than the energies' moved an energy of adsorption by up to 0.02 eV (1.0%), a wider cell (where the site was the same) by 0.05 eV (2.3%), and more held layers by 0.06 eV (2.9%), where the percentages are of those energies' mean size.", "method": "Plane-wave PAW DFT in our DFT code. rev-vdW-DF2 made the structures and vibrations, from starts that learned potentials proposed, and r²SCAN+rVV10, optB88-vdW and RPBE are single points on those structures. optB88-vdW is close kin to rev-vdW-DF2, so their agreement shows little, and RPBE has no dispersion, so it binds large fragments too weakly. A star marks what is adsorbed. Each fragment is alone in its cell on a clean face, where a film that grows is crowded and rough. Energies are electronic, with no zero-point energy unless they say so. The slab is Ir96, with its lowest 64 atoms held, in a cell of 1.03 nm² by 30 Å, with a dipole correction. Its k-mesh is 2×2 shifted for structures and 3×3 shifted for energies, which are extrapolated from a Gaussian smearing of 0.2 eV. Each energy had a search for lower electronic states. rev-vdW-DF2's also tested for a magnet, and the other methods have spin only where it found one. Wavenumbers are with the slab held still, so by the reduced mass the stretch of a bond to one of its atoms is too low, by up to about half where that atom is much the lighter. Reactants and products are each at their lowest found, and apart, from runs that aren't among those timed here. Free molecules and solids were relaxed in rev-vdW-DF2 too, in cells and meshes of their own, and each method has one cutoff for them and the slab. Atoms count as bonded within 1.22 times the sum of their covalent radii plus 0.1 Å, and hollows of different stacking aren't told apart.", "search": "The learned potential PET-MAD began 18 scans and 40 guesses with the bonds half made, and refined the lowest, which it also tried at 24 other places. Another learned potential climbed from 32 copies of the lowest tops. DFT tried 1 of the lowest paths, and a lower one may exist. Moves between sites and conformers are taken to be faster than the step. One calculator jumped between all these structures, which is the likely cause of any warning on its trajectory's energy.", "known_errors": ["Against 15 barriers of small molecules on Ru, Rh, Ir and NiAl, derived from measurements (three are those of functionals that match molecular beams, one of them RPBE), the mean absolute error was 0.41 eV (46% of the mean size) in rev-vdW-DF2, 0.50 (55%) in r²SCAN+rVV10, 0.35 (39%) in optB88-vdW and 0.16 (18%) in RPBE. On average rev-vdW-DF2 put the 7 from the gas 0.56 eV (77%) too low, the 5 splittings on the surface 0.29 eV (31%) too low and the 3 recombinations 0.28 eV (22%) too high. In rev-vdW-DF2, 29 differences between them of over 0.2 eV (0.87 on average) were 58% off, and 86% had the right sign. So rev-vdW-DF2 missed our pass mark (0.2 eV and 25%, with differences under 50% off and 85% right in sign). RPBE met it. Trends between faces are barely tested. No measured case had a halogen, a precursor or a large ligand, or was on Mo or a silicide.", "A random 162 steps were searched again on PET-MAD alone, about three times as hard and from another seed. In rev-vdW-DF2 its top was over 0.1 eV lower (about 14% of a typical barrier) in 24, and that much higher in 11. Only 10 of the lower ones were converged saddles that lead to the products, and those were at most 0.5 eV lower.", "As a test of the program alone, VASP made r²SCAN+rVV10 single points on the same structures for 1099 steps of smaller fragments without spin. Its barriers differed from our DFT code's by a mean 0.004 eV (0.6% of their mean size), and by at most 0.03."], "outcome": "The top is a saddle that was converged on DFT's forces, with a negative curvature along its mode. DFT relaxations from its two sides gave the structures before and after it. Those could stop at 0.05 eV/Å, so either may be a shelf and no true minimum.", "top_above_the_reactants_eV": {"rev-vdW-DF2": 0.64, "r²SCAN+rVV10": 0.7, "optB88-vdW": 0.62, "RPBE": 0.41, "range": "0.29 eV, 49% of their mean size (0.08 eV without RPBE)"}, "top_above_the_free_molecule_eV": {"rev-vdW-DF2": -1.6, "r²SCAN+rVV10": -1.94, "optB88-vdW": -1.56, "RPBE": 0.06, "range": "2.00 eV, 155% of their mean size (0.38 eV without RPBE)", "signs": "differ, but only by RPBE's"}, "reaction_energy_eV": {"rev-vdW-DF2": -0.14, "r²SCAN+rVV10": -0.17, "optB88-vdW": -0.21, "RPBE": -0.44, "range": "0.30 eV, 125% of their mean size (0.07 eV without RPBE)", "signs": "agree"}, "rates": {"about": "By transition-state theory, at kT/h over the highest in free energy of the top and the two sides, with no tunnelling, diffusion or count of equivalent paths. Where two fragments meet, a constant is per site, and is to be multiplied by both coverages. The adsorbate's atoms vibrate harmonically on a rigid slab, with imaginary modes and those under 50 cm⁻¹ raised to that, which understates the entropy of what is loosely bound.", "°C": [200, 300, 400], "forward": {"rev-vdW-DF2_zero_point_change_to_the_top_eV": -0.19, "rev-vdW-DF2_prefactor_over_the_top_at_300_°C_per_s": "6.7e+13", "log10_rate_constant_per_s": {"rev-vdW-DF2": [8.9, 9.8, 10.5], "r²SCAN+rVV10": [8.3, 9.3, 10.1], "optB88-vdW": [9.2, 10.1, 10.7], "RPBE": [11.4, 11.9, 12.3], "range": [3.1, 2.6, 2.2], "range_without_RPBE": [0.9, 0.8, 0.6]}}, "backward": {"rev-vdW-DF2_zero_point_change_to_the_top_eV": -0.05, "rev-vdW-DF2_prefactor_over_the_top_at_300_°C_per_s": "2.3e+12", "log10_rate_constant_per_s": {"rev-vdW-DF2": [4.6, 5.9, 6.9], "r²SCAN+rVV10": [3.7, 5.2, 6.3], "optB88-vdW": [4.1, 5.6, 6.6], "RPBE": [3.8, 5.3, 6.4], "range": [0.9, 0.7, 0.6], "range_without_RPBE": [0.9, 0.7, 0.6]}}, "from_the_gas": {"about": "Of an ideal gas that is trapped at every collision, and then either leaves or takes this step, on 15 sites a nm².", "collisions_per_site_and_s_at_10_Pa": [8700.0, 7900.0, 7300.0], "log10_chance_per_collision": {"rev-vdW-DF2": [0.0, 0.0, 0.0], "r²SCAN+rVV10": [0.0, 0.0, 0.0], "optB88-vdW": [0.0, 0.0, 0.0], "RPBE": [-6.2, -6.1, -6.1], "range": [6.2, 6.1, 6.1], "range_without_RPBE": [0.0, 0.0, 0.0]}}}, "in_rev-vdW-DF2": {"apart": {"HMe-amd*": "N to 2 Ir; C to 1 Ir; N to 1 Ir", "Me-amd*": "N to 1 Ir (×2)", "H*": "H to 1 Ir"}, "along_the_path": {"before": {"eV_against_the_top_on_the_structures_mesh": -0.29, "parting_N11–H12_Å": 1.05, "bonded": "N to 1 Ir (×2)"}, "top": {"eV_against_the_top_on_the_structures_mesh": 0.0, "parting_N11–H12_Å": 1.39, "bonded": "N to 1 Ir (×2); H to 1 Ir"}, "after": {"eV_against_the_top_on_the_structures_mesh": -0.76, "parting_N11–H12_Å": 2.9, "bonded": "N to 1 Ir (×2); H to 1 Ir"}}, "at_the_top": {"bonds_to_the_slab_Å": {"N5–Ir(s)": [2.06], "N11–Ir(s)": [2.17], "H12–Ir(s)": [1.8]}, "own_bonds_Å": {"C1–N5": 1.46, "N5–C6": 1.32, "C6–C7": 1.5, "C6–N11": 1.38, "N11–C13": 1.47}, "bader_charge_e": 0.03, "bader_charges_e": {"C1": 0.32, "N5": -1.07, "C6": 0.99, "C7": 0.02, "N11": -1.0, "C13": 0.31}, "work_function_eV": {"clean": 5.75, "with_it": 4.0}, "d_band_centre_of_the_bonded_atoms_when_clean_eV": -2.13, "largest_move_of_a_slab_atom_Å": 0.12, "wavenumbers_cm-1": "1131i 65 92 113 137 165 184 229 239 268 279 360 384 441 514 557 611 795 908 960 1004 1026 1040 1076 1102 1112 1129 1153 1329 1356 1372 1398 1402 1414 1420 1427 1436 1460 1523 2893 2900 2946 2955 2962 3003 3005 3028 3060", "structure_Å": "C1 0.00 0.00 2.91; H2 0.87 -0.50 2.46; H3 -0.06 -0.30 3.97; H4 0.17 1.09 2.84; N5 -1.20 -0.39 2.16; C6 -2.35 -0.45 2.80; C7 -2.49 0.04 4.21; H8 -3.52 0.39 4.39; H9 -1.82 0.89 4.40; H10 -2.27 -0.74 4.95; N11 -3.43 -1.01 2.16; H12 -2.97 -2.16 1.56; C13 -4.62 -1.32 2.97; H14 -4.34 -1.71 3.96; H15 -5.19 -2.09 2.44; H16 -5.27 -0.44 3.07; Ir(s) -1.04 -0.56 0.11; Ir(s) -3.81 -0.55 0.08; Ir(s) -2.42 -2.97 0.05"}}, "notes": ["No barrier was sought between the gas and its adsorbed state."], "run_times": ["a search for a fragment's poses with the learned potential PET-MAD (112 atoms): 276 s on 16 vCPUs (AMD EPYC).", "a search for a step's saddles with the learned potential PET-MAD (112 atoms): 482 s on 16 vCPUs (AMD EPYC).", "rev-vdW-DF2 search for a saddle and its ends in our DFT code, with the learned potential PET-MAD choosing the steps (112 atoms): 533 s on 16 vCPUs (AMD EPYC).", "rev-vdW-DF2 relaxation of a slab in our DFT code (96 atoms): 58 s on 16 vCPUs (AMD EPYC).", "rev-vdW-DF2 single point on a slab in our DFT code, with a search for lower electronic states, 3 runs (96 to 112 atoms): 37 to 521 s each on 16 vCPUs (AMD EPYC).", "r²SCAN+rVV10 single point on a slab in our DFT code, with a search for lower electronic states, 2 runs (96 to 112 atoms): 276 to 397 s each on 16 vCPUs (AMD EPYC).", "optB88-vdW single point on a slab in our DFT code, with a search for lower electronic states, 2 runs (96 to 112 atoms): 70 to 76 s each on 16 vCPUs (AMD EPYC).", "RPBE single point on a slab in our DFT code, with a search for lower electronic states, 2 runs (96 to 112 atoms): 52 to 71 s each on 16 vCPUs (AMD EPYC).", "searches for saddles and their ends with a learned potential, and not DFT (112 atoms): 16 s on one shared H100.", "rev-vdW-DF2 force constants of an adsorbate by finite differences in our DFT code, 3 runs (112 atoms): 655 to 1,166 s each on 16 vCPUs (AMD EPYC)."]}